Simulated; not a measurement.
{"formula": "YFe5", "space_group": "P6/mmm", "property": "relaxed structure and formation energy", "method": {"name": "r²SCAN", "program": "dft", "known_error": "On magnetic metals in our tests, it missed measured formation enthalpies by 0.08 eV per atom and volumes by 2% on average."}, "notes": ["A learned potential took the relaxation's first steps, and DFT finished it. No distortion of lower symmetry was looked for, except any that an order of spins or orbitals brings, so the crystal may be unstable against one.", "The hull is built from a list of measured and predicted phases of these elements, in the same method. Most of those were relaxed by a learned potential and then loosely by DFT, which in a few left the potential's cell as it was.", "In our tests the cohesive energies of 22 transition metals missed by 0.4 eV per atom on average, and a compound carries its elements' errors in proportion.", "The states at the Fermi level are averaged over about 0.1 eV.", "A label such as Fe1 counts that element's sites, in the structure's order.", "Our list of phases has no other structure of this formula, so none was compared.", "r²SCAN puts the magnetic metals Cr, Fe and Co too low in energy beside many of their compounds, so one that has been made can seem unstable, most of all where that element is among its competing phases. In our tests, the formation energies of CoSb, Co₂P, Zr₂Co, HfCo₂, FeGe, FeSi and Cr₃Si lay about 0.1 to 0.2 eV per atom above measured ones, but those of Pt's alloys with Cr or Fe (CrPt₃, FePt, FePt₃ and Fe₃Pt) lay about as far below.", "r²SCAN can give a metal moments that are too large, or that the real one lacks, and can choose the wrong order."], "structure": {"cell": {"a": 5.145, "c": 3.923}, "sites": [["Y", "1a", 0, 0, 0], ["Fe", "2c", "1/3", "2/3", 0], ["Fe", "3g", 0.5, 0, 0.5]], "relaxed_in": "r²SCAN", "before_relaxation": {"source": "a calculated one from the Materials Project", "space_group": "P6/mmm", "cell": {"a": 5.142, "c": 3.917}, "sites": [["Y", "1a", 0, 0, 0], ["Fe", "2c", "1/3", "2/3", 0], ["Fe", "3g", 0.5, 0, 0.5]]}}, "values": {"formation_energy_eV_per_atom": 0.007, "energy_above_hull_meV_per_atom": 21, "cohesive_energy_eV_per_atom": 4.57, "band_gap_eV": 0.0, "states_at_fermi_level_per_eV_per_atom": 0.81, "unenhanced_sommerfeld_coefficient_mJ_per_K2_per_mol_of_atoms": 1.9, "density_g_per_cm3": 6.8, "volume_Å3_per_atom": 14.99, "magnetic_order": "ferromagnetic", "kind_of_order_is_decided_in_this_method": true, "net_moment_μB_per_formula_unit": 12.16, "dimensions_of_bonding": 3, "is_polar": false, "nearest_neighbours_Å": {"Fe–Fe": 2.46, "Y–Fe": 2.97}, "neighbours": {"Y": "18 Fe (6 at 2.97 and 12 at 3.24 Å)", "Fe1": "9 Fe (6 at 2.46 and 3 at 2.97 Å) and 3 Y at 2.97 Å", "Fe2": "8 Fe (4 at 2.46 and 4 at 2.57 Å) and 4 Y at 3.24 Å [icosahedron]"}, "shortest_distances_of_other_pairs_Å": {"Y–Y": 3.92}, "lowest_mixture_of_other_formulas": [{"formula": "Y6Fe23", "space_group": "Fm-3m", "share_of_atoms": 0.806, "formation_energy_eV_per_atom": -0.017, "structure_is_from": "the Materials Project"}, {"formula": "Fe", "share_of_atoms": 0.194}], "energy_above_that_mixture_meV_per_atom": 21}, "measured": ["Measured: volume 13.90 Å³/atom (diffraction)."], "notes_on_the_results": {"notes": ["The formation energy is relative to hcp Y (ferromagnetic in r²SCAN, unlike the real metal; the moments lower it by about 40 meV per atom) and ferromagnetic bcc Fe.", "The relaxed crystal is itself among the listed phases, one from the Materials Project, and the Materials Project or the COD lists a sample in its space group."]}, "run_times": {"relaxation_and_ground_state": ["r²SCAN single point, 11 runs: from 7 s (6 atoms, 150 k-points, spin-polarised) to 42 s (6 atoms, 640 k-points, spin-polarised, light settings) on 4 vCPUs, summing to 4.8 min.", "r²SCAN single point, 4 runs (12 atoms, spin-polarised): from 15 s (700 k-points) to 2.5 min (320 k-points, light settings) on 16 vCPUs (AMD EPYC), summing to 4.7 min.", "r²SCAN relaxation, 2 runs (spin-polarised): 26 s (6 atoms, 640 k-points, 8 steps) and 47 s (12 atoms, 245 k-points, 9 steps) on 16 vCPUs (AMD EPYC).", "r²SCAN relaxation (6 atoms, 490 k-points, spin-polarised, 7 steps): 2.5 min on 4 vCPUs (AMD EPYC).", "r²SCAN single point with band energies (6 atoms, 1,300 k-points, bands at 213 k-points, spin-polarised): 18 s on 16 vCPUs (AMD EPYC).", "Together these used 2.1 vCPU-hours."]}}